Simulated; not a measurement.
{"formula": "DyScSb", "space_group": "P4/nmm", "property": "Mössbauer parameters", "of": {"nucleus": "121Sb"}, "method": {"name": "r²SCAN+rVV10", "program": "our DFT code", "known_error": "In our tests its isomer shifts missed 16 measured ones by 0.5 mm/s on average, and its quadrupole couplings missed 83 measured ones of various elements, three of them Sb's, by 10% in the median."}, "notes": ["The parameters are for atoms at rest. Velocities are for the γ ray of 37.13 keV. The coupling is eQVzz, for the ground level's tabulated quadrupole moment Q of −543 mb (Stone, IAEA, INDC(NDS)-0833, 2021).", "The hyperfine field rests on the calculated magnetic order, leaves out its orbital and dipolar parts, and isn't given as a value. At Sb in Pd₂MnSb it was 15% too large (Phys. Rev. C 13, OSTI 7362589).", "The isomer shift is against InSb, from the density at the nucleus by a straight line that is fitted to the measured shifts of 16 sites. In our tests that line put InSb itself at +0.47 mm/s, and not at zero. How well it ranks similar crystals hasn't been tested. Any hyperfine field from the 4f moments of Dy is left out.", "Spin–orbit coupling is left out, which can move the gradients at and beside Sb. In our tests it moved some heavy elements' by next to nothing, and Bi's in Bi₂Se₃ by over half.", "The gradients are those of the magnetic state, whose order, uneven filling of the orbitals or slight distortion can give a site a gradient or an asymmetry that the structure's symmetry forbids.", "The remaining notes are on the crystal's structure and ground state.", "Dy is calculated as trivalent, with its 4f electrons held in the core, so their moment and levels are left out. Its PAW file is pslibrary's, regenerated with an added f projector that was set by agreement with VASP.", "The ground state's values with spin–orbit coupling are our DFT code's without it, plus the changes that VASP finds in r²SCAN, since our DFT code can't add it with our PAW files that hold 4f electrons in the core."], "caution": "The crystal's structure or ground state is in some doubt; see the notes after the results.", "structure": {"origin_choice": 2, "cell": {"a": 4.31, "c": 8.141}, "sites": [["Dy", "2c", 0.25, 0.25, 0.3498], ["Sc", "2a", 0.75, 0.25, 0], ["Sb", "2c", 0.25, 0.25, 0.7342]], "relaxed_in": "r²SCAN+rVV10", "starting_structure": "a calculated one from the Materials Project"}, "values": {"sites": {"Sb": {"isomer_shift_mm_per_s": 2.05, "quadrupole_coupling_mm_per_s": -1.27, "Vzz_1e21_V_per_m2": 2.89, "asymmetry": 0, "Vzz_axis": "along c (towards a neighbouring Dy)", "contact_hyperfine_field_T": null}}}, "ground_state": {"method": "r²SCAN+rVV10", "program": "our DFT code", "energy_above_hull_meV_per_atom": 0, "magnetic_order_without_4f_moments": "ferromagnetic", "kind_of_order_is_decided_in_this_method": false}, "notes_on_the_results": {"notes": ["At Sb the calculation gives a contact hyperfine field of −1.7 T, counted as positive along the crystal's net spin moment.", "By Löwdin's projections, Sb's valence shell holds 1.49 s and 3.95 p electrons, of which the p orbital along the axis of Vzz holds 1.32 electrons, and the two across it 1.31 each on average. These counts move charge from anions to cations, so they compare only between sites with like neighbours, and to about 0.03 electron. In our tests an imbalance of under 0.2 electron followed the gradient poorly. In a few test crystals an s electron was worth about −19 mm/s of shift, and a p electron +1.", "The remaining notes are on the crystal's structure and ground state.", "Learned potentials relaxed some other structures of this formula and put them higher, and DFT didn't calculate them, so one may still be lower.", "The magnetic order is undecided, since the lowest states are too close to rank with confidence. DFT often gives a metal weak moments, outside its 4f shells, that the real one lacks, so this one's may not be real."]}, "run_times": {"this_property": ["Our DFT code, r²SCAN+rVV10 single point with electric field gradients, 2 runs (6 atoms, spin-polarised): 22 s (1,210 k-points) and 28 s (2,560 k-points) on 16 vCPUs (AMD EPYC).", "Our DFT code, r²SCAN+rVV10 single point (6 atoms, 576 k-points, spin-polarised): 50 s on 4 vCPUs (AMD EPYC).", "Together these used 17 vCPU-minutes."]}}